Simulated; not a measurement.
{"subject": "4H-SiC with Bi on 1.56% of the C sites (7.6×10²⁰ cm⁻³)", "series": ["Dopants on 1.56% of the C sites of 4H-SiC (7.6×10²⁰ cm⁻³)", "Bi on C in 4H-SiC"], "host": {"name": "4H-SiC", "space_group": "P6_3mc", "conventional_vectors_ang": {"a": [1.539, -2.665, 0.0], "b": [-3.078, 0.0, 0.0], "c": [0.0, 0.0, -10.077]}, "about": "Its lattice was relaxed beforehand in our DFT code, with r²SCAN.", "conduction_edge_at": "M", "valence_edge_at": "Γ"}, "cell": {"about": "One neutral dopant in a periodic cell with the undoped lattice, so the dopants form an ordered array, all of them substitutional, with no pairs, clusters or compensating defects. It doesn't show whether so much can be dissolved, or how much of it would be active in a real sample. In particular, one neutral dopant can't form a negative DX centre by taking another's electron.", "formula": "Si64C63Bi", "nearest_dopants_apart_ang": 10.1, "vectors_ang": [[0.0, 0.0, 10.077], [12.311, 0.0, 0.0], [-6.156, 10.662, 0.0]]}, "structure": {"method": "r²SCAN in VASP 6.6.1 (our patched build), on a k-mesh of 3×3×3, through Γ, with our own optimiser. PBEsol first relaxed 12 starts with no symmetry in a cell of 72 atoms: the dopant on each of the 2 distinct sites, and on the best one or two, with its neighbours moved out or in, with a bond broken in either of two ways, and shaken. r²SCAN then relaxed the lowest few there, each with the symmetry that it nearly had, and the best once more with no symmetry and a bond stretched. The lowest, and up to three others that might be lower at this concentration, were then relaxed in this cell. A form with less symmetry is taken only if it's lower by about 0.03 eV. In r²SCAN, a dopant whose valence differs from the replaced atom's began with a moment, and unless one is given lost it, or was lower without it. A hybrid's own relaxation, which wasn't run, might trap a carrier that this leaves free.", "site": "C 2b, beside 4 Si (hexagonal)", "point_group": "3m", "keeps_the_site's_symmetry": true, "dopant's_move_ang": 0.01, "bonds_ang": ["Si 2.349", "Si 2.349", "Si 2.349", "Si 2.355"], "the_replaced_atom's_bonds_ang": ["Si 1.883", "Si 1.883", "Si 1.883", "Si 1.895"], "atoms_near_the_dopant_ang": ["Bi 0.000 0.000 0.000", "Si 1.920 1.108 0.776", "Si -1.920 1.108 0.776", "Si 0.000 -2.217 0.776", "Si 0.000 0.000 -2.355", "C -1.586 2.750 -0.016", "C 1.588 -2.748 -0.016", "C 3.174 -0.001 -0.016", "C 1.586 2.750 -0.016", "C -3.174 -0.001 -0.016", "C -1.588 -2.748 -0.016", "C 1.591 0.919 2.594", "C -1.591 0.919 2.594", "C 0.000 -1.837 2.594", "C 1.591 0.919 -2.631", "C -1.591 0.919 -2.631", "C 0.000 -1.837 -2.631", "Si 1.552 -0.896 3.139", "Si 0.000 1.792 3.139", "Si -1.552 -0.896 3.139", "Si 0.000 3.569 0.616", "Si 3.091 -1.784 0.616", "Si -3.091 -1.784 0.616", "Si -1.552 2.675 -1.918", "Si 1.540 -2.682 -1.918", "Si 3.092 0.007 -1.918", "Si 1.552 2.675 -1.918", "Si -3.092 0.007 -1.918", "Si -1.540 -2.682 -1.918"], "other_forms": [{"energy_over_it_eV": 0.05, "site": "C 2a, beside 4 Si (quasi-cubic)", "point_group": "3m", "keeps_the_site's_symmetry": true, "dopant's_move_ang": 0.05, "bonds_ang": ["Si 2.354", "Si 2.355", "Si 2.355", "Si 2.355"]}], "notes": ["Another site or form lies close, and the other methods might prefer it."]}, "lattice_strain": {"method": "r²SCAN in VASP 6.6.1 (our patched build): the doped cell's stress, less the undoped cell's and corrected for the plane waves' cutoff and the forces left on its atoms, over the host's stiffness. This is the strain that would free the cell, to first order, averaged over the dopant's orientations. It includes the free carriers' own effect. The bands below are at the undoped lattice, and the gap's further change is the undoped host's under this strain, in r²SCAN.", "known_error": "Against measured lattices, for 17 dopants in Si, Ge, diamond, GaAs, GaSb and two oxides, the median error in the strain over the dopants' density was 0.25 Å³, or 9%, with every sign right, which passed our check. In those oxides, Nb's in SrTiO₃ was 1% too large, and Sn's in In₂O₃ 37% too small. It has no layered host.", "mean_linear_strain_percent": 0.633, "by_axis_percent": {"across c": 0.629, "along c": 0.642}, "linear_strain_over_the_dopants'_density_ang3": 8.38, "gap's_further_change_eV": -0.01}, "bands": {"method": "Each method is a self-consistent run in VASP 6.6.1 (our patched build) on the structure above, with a Gaussian smearing of 0.08 eV and no spin–orbit coupling. Our own script unfolds its orbitals by projecting them on the host's Bloch states. A doped cell's band edge is where most of the weight of the host's edge state has gone, so the dopant's own states may lie in the gap beyond it. Where the dopant splits degenerate states, an edge or valley is the mean of those that fold onto one k-point of the cell. Changes are from the same cell with no dopant, and an edge's own shift is against the mean potential at the cores of the host's atoms beyond the dopant's neighbours. A share on an atom is that of the weight within all the atoms' spheres. Carriers count as free where over half of their orbital (or 35%, if that gives a whole number of them) lies on the host's few states nearest the edge, or nearly all on its nearest dozen, and the edge itself holds some. Two filled orbitals that share one such state evenly count as one. The plane waves reach 430 eV, with the PAW files Bi_d_GW, C_GW and Si_GW. The undoped host's Fermi surface for that many carriers comes from fine k-meshes of its primitive cell, in the same method, at 0 K, and gives the rigid bands' values. The unfolded band's shift and slope at 2 pairs of k-points then give the values with the dopant, and those with the same carriers in a uniform background in its place. Those points lie away from the array's Bragg planes, on HSE06's surface for the nearest of 0.5, 1, 2 or 3 carriers in the cell. An ordered array also slows an orbital just by mixing in the host's states that it folds nearby, as a random alloy wouldn't. So the slope is divided by that which the same mixture of up to 14 of the nearest would have in the rigid bands. The Fermi level and the edges keep the array's repulsion between those states, except among nearly level ones, whose mean is taken. The optical mass is ne²/ε₀ωp², with ωp unscreened, so a measured plasma edge lies lower by about √ε∞. It has no enhancement by phonons. None of these functionals has the carriers' dynamical screening, which narrows a real doped crystal's gap, and only the hybrid has part of their exchange. Levels are from the doped cell's valence edge, and their ranges are over the k-points that were run. The dopant's own are the states with over a quarter of their weight on it, within the energies that were looked at. For these levels, an edge that isn't well defined is taken as the undoped cell's, aligned by the potential at the cores, or, in a cell with no free carriers or partly filled band, as its lowest empty level, if that is higher.", "known_error": "The masses missed our check against measured plasma energies: for 10 pairs of host and dopant, HSE06's median error was 32%, and the meta-GGAs' 19 to 34%. In HSE06, Mo in In₂O₃ got no mass, and counts as a miss. P in Ge was within 1%, Sn in In₂O₃ about 10% too light, C in GaAs 45% too heavy, and Nb in SrTiO₃ 65% too light. Two labs' masses for Al in ZnO themselves differ by a factor of 1.8. The rise of the absorption edge, or of the Fermi level over the valence edge, missed our check: for 10 donors in oxides and GaN, HSE06's was always above the measured one, by a median of 0.24 eV, or 82%, and the meta-GGAs' by 0.23 to 0.29 eV. It had the right order in 39 of the 41 pairs of one lab's samples that differ by over 0.05 eV. The gap's narrowing by carriers missed our check: for Si in β-Ga₂O₃ and Zn in GaAs, HSE06 gave only about 12% of that inferred from measurements, and the meta-GGAs about 5%. Which of a dopant's carriers are bound, and its own levels, weren't checked against measurements, and one dopant in a cell can't be a mixture of charge states. Mo on 6.25% of In₂O₃'s In sites has no free electrons here in HSE06, though measured Mo-doped films have 2 to 5×10²⁰ cm⁻³. In our tests on F in ZnO and Al in Si, a cutoff of 620 eV with finer grids moved the meta-GGAs' change of gap, Fermi level and mass by at most 1%. For Al in 54 atoms of Si, a finer k-mesh moved HSE06's by 3%, 1% and under 1%. The array's shape matters. For 147 dopants in two shapes of cell, scaled to one concentration, r²SCAN's change of gap differed by a median of 0.012 eV (28% of it), and for one in ten by over 0.04 eV, or more than its own size. Between two shapes of cell, for 120 donors and acceptors in r²SCAN, the dopant's effect on the Fermi level differed by a median of 0.006 eV (2% of its depth), and for one in ten by over 0.04 eV (9%). Its effect on the mass differed by under 4% of the mass for nine in ten.", "HSE06, a screened hybrid": {"k_mesh": "2×2×2, shifted off Γ", "spin": "It was run without spin.", "outcome": "Each dopant gives 1 free electron to the host's conduction band, or 7.6×10²⁰ cm⁻³.", "undoped_gap_eV": 3.136, "conduction_edge": {"shift_eV": -0.101, "weight_kept_percent": 85, "on_the_dopant_percent": 2.1, "split_between": [{"shift_eV": -0.505, "weight_percent": 19}, {"shift_eV": -0.101, "weight_percent": 11}, {"shift_eV": 0.02, "weight_percent": 65}]}, "valence_edge": {"note": "It isn't well defined, since the dopant spreads its weight over levels that lie well apart.", "split_between": [{"shift_eV": -0.172, "weight_percent": 68}, {"shift_eV": 0.552, "weight_percent": 28}]}, "free_electrons": {"with_the_dopant": {"fermi_level_above_the_conduction_edge_eV": 0.297, "optical_mass_in_electron_masses": 0.431, "unscreened_plasma_energy_eV": 1.55}, "undoped_in_a_uniform_background": {"gap_change_eV": -0.026, "fermi_level_above_the_conduction_edge_eV": 0.291, "optical_mass_in_electron_masses": 0.407, "unscreened_plasma_energy_eV": 1.6}, "undoped_with_rigid_bands": {"fermi_level_above_the_conduction_edge_eV": 0.288, "optical_mass_in_electron_masses": 0.411, "optical_mass_by_axis": {"across c": 0.364, "along c": 0.557}, "unscreened_plasma_energy_eV": 1.59, "states_at_the_fermi_level_per_eV_cm3": 5.6e+21}}, "band_at_the_fermi_surface": {"slope_over_the_undoped_band's": 0.95, "at_each_pair_of_k_points": [0.97, 0.94], "with_only_the_seven_nearest_put_down_to_the_array": 0.95, "with_the_array's_own_slowing": 0.95, "weight_kept_percent": 92, "on_the_dopant_percent": 2.7, "mostly_in_its_shell": "p", "on_the_replaced_atom_when_undoped_percent": 0.3}, "impurity_bands_in_the_gap": [{"range_at_its_few_k_points_eV": [0.11, 0.55], "on_the_dopant_percent": 27, "on_its_neighbours_percent": 13, "can_hold_electrons": 4}], "dopant's_own_levels": [{"shell": "p", "range_at_its_few_k_points_eV": [-0.05, 0.11], "on_the_dopant_percent": 29}, {"shell": "p", "range_at_its_few_k_points_eV": [0.42, 0.53], "on_the_dopant_percent": 27}], "energies_looked_at_eV": [-1.3, 6.3], "notes": ["The dopant's effect on the Fermi level's depth is uncertain, as another method's note shows.", "Its k-mesh is too coarse to give a wide band's mean level or filling, and may part one such band into several entries."]}, "r²SCAN, a meta-GGA": {"k_mesh": "4×4×4, shifted off Γ", "spin": "It was run without spin.", "outcome": "Each dopant gives 1 free electron to the host's conduction band, or 7.6×10²⁰ cm⁻³.", "undoped_gap_eV": 2.605, "conduction_edge": {"shift_eV": -0.087, "weight_kept_percent": 85, "on_the_dopant_percent": 2.1, "split_between": [{"shift_eV": -0.429, "weight_percent": 21}, {"shift_eV": -0.083, "weight_percent": 10}, {"shift_eV": 0.023, "weight_percent": 64}]}, "valence_edge": {"note": "It isn't well defined, since the dopant spreads its weight over levels that lie well apart.", "split_between": [{"shift_eV": -0.171, "weight_percent": 67}, {"shift_eV": 0.531, "weight_percent": 28}]}, "free_electrons": {"with_the_dopant": {"fermi_level_above_the_conduction_edge_eV": 0.294, "optical_mass_in_electron_masses": 0.443, "unscreened_plasma_energy_eV": 1.53}, "undoped_in_a_uniform_background": {"gap_change_eV": -0.006, "fermi_level_above_the_conduction_edge_eV": 0.29, "optical_mass_in_electron_masses": 0.419, "unscreened_plasma_energy_eV": 1.58}, "undoped_with_rigid_bands": {"fermi_level_above_the_conduction_edge_eV": 0.29, "optical_mass_in_electron_masses": 0.419, "optical_mass_by_axis": {"across c": 0.374, "along c": 0.554}, "unscreened_plasma_energy_eV": 1.58, "states_at_the_fermi_level_per_eV_cm3": 5.7e+21}, "rigid_bands'_change_with_spin_orbit_coupling": {"fermi_level's_depth_eV": 0.0, "optical_mass_percent": 0}}, "band_at_the_fermi_surface": {"slope_over_the_undoped_band's": 0.95, "at_each_pair_of_k_points": [0.95, 0.94], "with_only_the_seven_nearest_put_down_to_the_array": 0.95, "with_the_array's_own_slowing": 0.95, "weight_kept_percent": 92, "on_the_dopant_percent": 2.8, "mostly_in_its_shell": "p", "on_the_replaced_atom_when_undoped_percent": 0.3}, "impurity_bands_in_the_gap": [{"mean_eV": 0.29, "range_eV": [0.01, 0.53], "filled_percent": 100, "on_the_dopant_percent": 26, "on_its_neighbours_percent": 13, "can_hold_electrons": 4}], "dopant's_own_levels": [{"shell": "p", "lies": "in the gap", "mean_eV": 0.19, "range_eV": [-0.09, 0.52], "filled_percent": 100, "on_the_dopant_percent": 28}], "energies_looked_at_eV": [-1.3, 5.8], "notes": ["The dopant's effect on the Fermi level's depth is uncertain. Against the uniform background it's +0.00 eV by the sampled k-points, but -0.09 eV by the two cells' own k-meshes, of a depth of 0.29 eV."]}, "TASK, a meta-GGA made for band gaps": {"k_mesh": "4×4×4, shifted off Γ", "spin": "It was run without spin.", "outcome": "Each dopant gives 1 free electron to the host's conduction band, or 7.6×10²⁰ cm⁻³.", "undoped_gap_eV": 2.955, "conduction_edge": {"shift_eV": -0.108, "weight_kept_percent": 86, "on_the_dopant_percent": 2.1, "split_between": [{"shift_eV": -0.512, "weight_percent": 22}, {"shift_eV": -0.077, "weight_percent": 9}, {"shift_eV": 0.028, "weight_percent": 65}]}, "valence_edge": {"note": "It isn't well defined, since the dopant spreads its weight over levels that lie well apart.", "split_between": [{"shift_eV": -0.176, "weight_percent": 68}, {"shift_eV": 0.587, "weight_percent": 27}]}, "free_electrons": {"undoped_in_a_uniform_background": {"gap_change_eV": -0.02, "fermi_level_above_the_conduction_edge_eV": 0.337, "optical_mass_in_electron_masses": 0.406, "unscreened_plasma_energy_eV": 1.6}, "undoped_with_rigid_bands": {"fermi_level_above_the_conduction_edge_eV": 0.336, "optical_mass_in_electron_masses": 0.406, "optical_mass_by_axis": {"across c": 0.372, "along c": 0.494}, "unscreened_plasma_energy_eV": 1.6, "states_at_the_fermi_level_per_eV_cm3": 5.2e+21}}, "impurity_bands_in_the_gap": [{"mean_eV": 0.34, "range_eV": [0.04, 0.59], "filled_percent": 100, "on_the_dopant_percent": 28, "on_its_neighbours_percent": 13, "can_hold_electrons": 4}], "dopant's_own_levels": [{"shell": "p", "lies": "in the gap", "mean_eV": 0.24, "range_eV": [-0.05, 0.58], "filled_percent": 100, "on_the_dopant_percent": 29}], "energies_looked_at_eV": [-1.3, 6.3], "notes": ["We couldn't follow the unfolded band at the sampled k-points, where the dopant mixes strongly with it or another band crosses it, so it's given no Fermi level or mass."]}, "LAK, a meta-GGA made for gaps and bonding": {"k_mesh": "4×4×4, shifted off Γ", "spin": "It was run without spin.", "outcome": "The dopant mixes so strongly with the host's conduction band that its electrons are neither clearly free nor clearly bound, so they are given no number, Fermi level or mass.", "undoped_gap_eV": 3.008, "conduction_edge": {"note": "It isn't well defined, since the dopant spreads its weight over levels that lie well apart.", "split_between": [{"shift_eV": -0.558, "weight_percent": 19}, {"shift_eV": -0.15, "weight_percent": 11}, {"shift_eV": 0.019, "weight_percent": 63}]}, "valence_edge": {"note": "It isn't well defined, since the dopant spreads its weight over levels that lie well apart.", "split_between": [{"shift_eV": -0.169, "weight_percent": 69}, {"shift_eV": 0.602, "weight_percent": 26}]}, "impurity_bands_in_the_gap": [{"mean_eV": 0.27, "range_eV": [0.0, 0.6], "filled_percent": 100, "on_the_dopant_percent": 28, "on_its_neighbours_percent": 14, "can_hold_electrons": 6}], "dopant's_own_levels": [{"shell": "p", "lies": "in the gap", "mean_eV": 0.28, "range_eV": [0.0, 0.6], "filled_percent": 100, "on_the_dopant_percent": 29}], "energies_looked_at_eV": [-1.3, 6.2]}, "agreement": "The methods that give one agree on the number of free carriers. Against the rigid bands', the optical mass changes by no more than 8% in HSE06 and r²SCAN."}, "run_times": ["PBEsol relaxation of a doped cell in VASP, 12 runs (72 atoms): 181 to 422 s each on 8 vCPUs (AMD EPYC).", "r²SCAN relaxation of a doped cell in VASP, 5 runs (72 to 128 atoms): 703 to 3,842 s each on 32 vCPUs (AMD EPYC, Intel Xeon).", "r²SCAN bands of the doped cell in VASP (128 atoms): 3,331 s on 32 vCPUs (AMD EPYC).", "r²SCAN stress of the doped cell in VASP (128 atoms): 754 s on 32 vCPUs (AMD EPYC).", "r²SCAN stress of the undoped cell in VASP (128 atoms): 677 s on 32 vCPUs (AMD EPYC).", "r²SCAN bands of the undoped cell in VASP (128 atoms): 882 s on 32 vCPUs (AMD EPYC).", "r²SCAN bands of the undoped cell with carriers in a uniform background in VASP (128 atoms): 900 s on 32 vCPUs (AMD EPYC).", "TASK bands of the doped cell in VASP (128 atoms): 1,419 s on 32 vCPUs (Intel Xeon).", "TASK bands of the undoped cell in VASP (128 atoms): 765 s on 32 vCPUs (AMD EPYC).", "TASK bands of the undoped cell with carriers in a uniform background in VASP (128 atoms): 817 s on 32 vCPUs (AMD EPYC).", "LAK bands of the doped cell in VASP (128 atoms): 1,143 s on 32 vCPUs (AMD EPYC).", "LAK bands of the undoped cell in VASP (128 atoms): 744 s on 32 vCPUs (Intel Xeon).", "LAK bands of the undoped cell with carriers in a uniform background in VASP (128 atoms): 855 s on 32 vCPUs (AMD EPYC).", "HSE06 bands of the doped cell in VASP (128 atoms): 11,188 s on 32 vCPUs (Intel Xeon).", "HSE06 bands of the undoped cell in VASP (128 atoms): 5,577 s on 32 vCPUs (AMD EPYC).", "HSE06 bands of the undoped cell with carriers in a uniform background in VASP (128 atoms): 6,717 s on 32 vCPUs (AMD EPYC)."]}